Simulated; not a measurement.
{"formula": "TlIn5S8", "space_group": "Cm", "property": "orbital make-up of the electronic states", "method": {"name": "r²SCAN, with Löwdin's projections of the states", "program": "our DFT code", "known_error": "In our tests on 61 crystals, our DFT code and VASP agreed within 0.05 eV on a centre and 1 point on a share nine times in ten, but another choice of orbitals often changes a share by 10 to 60% of itself, and typically moves a centre by 0.1 eV, or by 0.3 for an early metal's d and 0.7 for a metal's p."}, "notes": ["Our DFT code projects the states on free atoms' orbitals, made orthogonal by Löwdin's method, and our own script averages over energy, so counts and shares are approximate.", "A shell's centre is the mean energy of the middle 80% of its filled states, over all its element's atoms, and its marks are the means around their 10% and 90% points. Its count includes its share of the bonds, so a formally empty shell has one too.", "Energies are from the valence-band top, and states are counted down to −17 eV. A shell may have gaps between its marks, so its centre is a mean and needn't be a level. Weight in a distant band can pull a mark far out, and the centre too.", "The shares of the highest filled and the lowest empty state are means over any states that are degenerate with them. Those within 0.3 eV can differ, since a flatter band nearby can outweigh that state.", "The rest of the states lies in shells that aren't named, such as most elements' outer s, or in no orbital, as between the atoms.", "These states are calculated without spin–orbit coupling, which would split In 5p and Tl 6p.", "The remaining notes are on the crystal's structure and ground state.", "The gap in r²SCAN is typically 20 to 30% too narrow, by our tests."], "structure": {"cell": {"a": 19.226, "b": 3.874, "c": 9.299, "beta": 103.26}, "sites": [["Tl", "2a", 0, 0, 0], ["In", "2a", 0.1143, 0, 0.4263], ["In", "2a", 0.1835, 0, 0.8516], ["In", "2a", 0.4685, 0, 0.5159], ["In", "2a", 0.7571, 0, 0.18], ["In", "2a", 0.8256, 0, 0.6112], ["S", "2a", 0.0545, 0, 0.6422], ["S", "2a", 0.2304, 0, 0.3619], ["S", "2a", 0.3023, 0, 0.0408], ["S", "2a", 0.401, 0, 0.734], ["S", "2a", 0.5386, 0, 0.3016], ["S", "2a", 0.6337, 0, 0.9907], ["S", "2a", 0.7079, 0, 0.6702], ["S", "2a", 0.8834, 0, 0.3932]], "relaxed_in": "r²SCAN", "starting_structure": "a calculated one from the Materials Project"}, "values": {"filled_shells": {"Tl 6s": {"electrons_per_atom": 1.9, "centre_eV": -3.96, "lower_mark_eV": -5.4, "upper_mark_eV": -0.9}, "Tl 6p": {"electrons_per_atom": 0.8, "centre_eV": null, "lower_mark_eV": null, "upper_mark_eV": -0.7}, "In 5s": {"electrons_per_atom": 0.9, "centre_eV": -5.6, "lower_mark_eV": -12.4, "upper_mark_eV": -3.1}, "In 5p": {"electrons_per_atom": 1.5, "centre_eV": null, "lower_mark_eV": null, "upper_mark_eV": -1.3}, "S 3p": {"electrons_per_atom": 4.6, "centre_eV": -1.95, "lower_mark_eV": -4.8, "upper_mark_eV": -0.4}}, "shares_within_0.3_eV_of_the_valence_band_top_percent": {"S 3p": 93, "Tl 6s": 3, "In 5p": 1, "Tl 6p": 1, "the rest": 2}, "shares_within_0.3_eV_of_the_conduction_band_bottom_percent": {"In 5s": 44, "S 3p": 30, "In 5p": 7, "Tl 6p": 7, "the rest": 12}, "shares_of_the_highest_filled_state_percent": {"S 3p": 97, "Tl 6s": 1, "the rest": 2}, "shares_of_the_lowest_empty_state_percent": {"In 5s": 46, "S 3p": 31, "In 5p": 7, "Tl 6p": 4, "the rest": 12}}, "ground_state": {"method": "r²SCAN", "program": "our DFT code", "energy_above_hull_meV_per_atom": 6, "magnetic_order": "none"}, "notes_on_the_results": {"notes": ["Part of Tl 6p lies far down, among the s bands, which pull its lower mark down to −12.0 eV, and can pull its centre too, which comes out at −3.68 eV, so neither is given as a value.", "Part of In 5p lies far down, among the s bands, which pull its lower mark down to −12.5 eV, and can pull its centre too, which comes out at −5.60 eV, so neither is given as a value."]}, "run_times": {"this_property": ["Our DFT code, r²SCAN single point with density of states (14 atoms, 147 k-points, 1,350-point k-mesh for the density of states): 2.9 min on 16 vCPUs (Intel Xeon)."]}}